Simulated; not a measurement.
{"formula": "KIn(TeO3)2", "space_group": "Pnma", "property": "relaxed structure and ground state", "method": {"name": "r²SCAN0", "program": "dft", "in_general": "The crystal is relaxed with density functional theory in a plane-wave PAW code, using r²SCAN0, a hybrid of r²SCAN with a quarter of exact exchange, with spin. DFT starts from a learned potential's guess (PET-MAD or PET-OMat) where that lies near the starting structure, and from the starting structure too where the guess goes far. A few collinear magnetic orders are tried wherever a moment survives, and the relaxation keeps the starting symmetry unless such an order lowers it. All this is at 0 K, for perfectly ordered crystals, without zero-point energy, spin–orbit coupling, a Hubbard U or long-range dispersion forces. Here r²SCAN relaxes each crystal first and searches its magnetic orders. r²SCAN0 then relaxes it again on a coarser k-mesh, and its energy is corrected to the usual mesh by the change that r²SCAN shows between the two. In HSE06, where we tested it, that leaves an error of about 2 meV per atom in an insulator, and up to 20 in a metal. Where both functionals give a crystal no moments and a gap of over 0.15 eV, and r²SCAN shows that the coarser mesh displaces its structure, that is corrected in the same way."}, "structure": {"cell": {"a": 13.352, "b": 5.813, "c": 8.269}, "sites": [["K", "4c", 0.1284, 0.25, 0.0006], ["In", "4c", 0.406, 0.25, 0.7891], ["Te", "4c", 0.1981, 0.25, 0.5134], ["Te", "4c", 0.4266, 0.25, 0.2135], ["O", "4c", 0.3351, 0.25, 0.5547], ["O", "4c", 0.4868, 0.25, 0.012], ["O", "8d", 0.0041, 0.509, 0.8046], ["O", "8d", 0.2011, 0.0057, 0.3703]], "relaxed_in": "r²SCAN0", "starting_structure": "a measured one from the Crystallography Open Database", "before_relaxation": {"space_group": "Pnma", "cell": {"a": 13.304, "b": 5.834, "c": 8.251}, "sites": [["K", "4c", 0.1306, 0.25, 0.005], ["In", "4c", 0.4074, 0.25, 0.7878], ["Te", "4c", 0.1974, 0.25, 0.5109], ["Te", "4c", 0.4248, 0.25, 0.214], ["O", "4c", 0.3361, 0.25, 0.5518], ["O", "4c", 0.4877, 0.25, 0.0118], ["O", "8d", 0.006, 0.5072, 0.8063], ["O", "8d", 0.2014, 0.0056, 0.3662]]}}, "values": {"volume_Å3_per_atom": 16.04, "density_g_per_cm3": 5.23, "formation_energy_eV_per_atom": -1.461, "band_gap_eV": 5.15, "least_direct_gap_eV": 5.15, "magnetic_order": "none"}, "measured": ["Measured at 298 K: a = 13.304 Å, b = 5.834 Å and c = 8.251 Å (Bae et al., Inorganic Chemistry, 2014; COD 4341255). The relaxed volume is 0.2% larger. In the measured cell, the relaxed fractional coordinates put every atom within 0.05 Å of its measured place."], "notes_on_the_results": {"notes": ["Relaxed KIn(TeO₃)₂: space group Pnma, 40 atoms in the primitive cell, 16.04 Å³ per atom, 5.23 g/cm³", "Neighbours: K has 10 O (8 at 2.77 to 2.98 and 2 at 3.51 Å) [1 more O at 3.94 Å]. In has 6 O (3 at 2.14, 1 at 2.16 and 2 at 2.17 Å) [InO₆ octahedron, angles 86 to 94°]. Te1 and Te2 have 3 O at 1.84 to 1.86 Å [TeO₃ trigonal pyramid]. O1 and O3 have 1 Te at 1.84 to 1.86 Å, 1 In at 2.14 to 2.16 Å (Te–O–In 127 to 134°) and 2 K at 2.77 to 2.98 Å. O2 has 1 Te at 1.85 Å and 1 In at 2.14 Å (Te–O–In 124°). O4 has 1 Te at 1.85 Å, 1 In at 2.17 Å (Te–O–In 135°) and 2 K at 2.92 and 3.51 Å. The shortest K–Te distance is 3.58 Å and K–In 3.79 Å.", "Formation energy: −1.461 eV per atom, from bcc K (space group Im-3m), tetragonal In (space group I4/mmm), trigonal Te (space group P3_121) and O₂ molecules.", "Magnetism: no moments.", "r²SCAN had relaxed the crystal to 16.28 Å³ per atom.", "Band gap (r²SCAN0): 5.15 eV, direct, at Γ. On this structure r²SCAN's gap is 3.44 eV, and direct."]}, "run_times": {"this_calculation": ["The learned potential PET-MAD, first guess at the structure, which DFT may not use (40 atoms): 16 s on 4 vCPUs (AMD EPYC).", "r²SCAN single point, 3 runs (40 atoms): from 10 s to 11 s (both of those: 60 k-points) on 16 vCPUs (AMD EPYC), summing to 32 s.", "r²SCAN single point (40 atoms, 6 k-points): 22 s on 4 vCPUs (AMD EPYC).", "r²SCAN relaxation (40 atoms, 18 k-points, 7 steps): 14 s on 16 vCPUs (AMD EPYC).", "r²SCAN0 relaxation (40 atoms, 6 k-points, 7 steps): 2.2 min on 16 vCPUs (AMD EPYC).", "r²SCAN single point with band energies, 2 runs (40 atoms, 16 k-points): 6 s (bands at 7 k-points) and 21 s (bands at 80 k-points) on 16 vCPUs (AMD EPYC).", "r²SCAN0 single point (40 atoms, 18 k-points): 64 s on 32 vCPUs (Intel Xeon).", "Together these used 91 vCPU-minutes."]}}